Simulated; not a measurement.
{"formula": "Rh2PdSi2", "space_group": "P4/mbm", "property": "Bader charges", "method": {"name": "r²SCAN, with Bader's analysis of the density", "program": "our DFT code", "known_error": "In our tests on over 100 crystals, our DFT code's and VASP's mean charges of an element differed by 0.01 e in the median, and by about 0.3 e at most, in perchlorates, where our DFT code's match a calculation with all the electrons."}, "notes": ["A Bader charge is not an oxidation state: in a salt it's usually smaller, and in an alloy it also counts how the atoms share the space.", "Our own script averages the atoms' charges, and gives any maximum of the density on a bond between two like atoms of a non-metal or metalloid to those atoms.", "Electrons between the atoms, as in an electride, count as an atom's unless the density has a maximum there."], "structure": {"cell": {"a": 6.922, "c": 2.787}, "sites": [["Rh", "4g", 0.1439, 0.6439, 0], ["Pd", "2b", 0, 0, 0.5], ["Si", "4h", 0.348, 0.848, 0.5]], "relaxed_in": "r²SCAN", "starting_structure": "a calculated one from the Alexandria database"}, "values": {"mean_charges_e": {"Rh": -0.77, "Pd": -0.19, "Si": 0.87}, "mean_basin_volumes_Å3": {"Rh": 15.6, "Pd": 15.7, "Si": 9.9}}, "ground_state": {"method": "r²SCAN", "program": "our DFT code", "energy_above_hull_meV_per_atom": 58, "magnetic_order": "none"}, "run_times": {"this_property": ["Our DFT code, r²SCAN single point with Bader charges (10 atoms, 600 k-points): 33 s on 4 vCPUs (AMD EPYC)."]}}